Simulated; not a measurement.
{"formula": "Cs2LiIrCl6", "space_group": "P-3m1", "property": "effective masses", "method": {"name": "r²SCAN+rVV10 without spin–orbit coupling or phonons, as the bare bands' conductivity masses, averaged over each edge's carriers at 300 K", "program": "The DFT code and BoltzTraP2 26.3.1"}, "notes": ["A carrier's mass is the harmonic mean over directions.", "The distance to the next band is the least at one k-point, among the states within 0.1 eV of the edge.", "Spin–orbit coupling on its heavy atoms can change the masses markedly.", "The remaining notes are on the crystal's structure and ground state.", "In our tests on compounds of Rh, Ir, Pd, Pt or Au with oxygen or a halogen, the gap in r²SCAN+rVV10 was typically 30 to 50% narrower than HSE06's, which may itself be too wide.", "With spin–orbit coupling a gap in r²SCAN+rVV10 is usually too narrow, so it needn't be nearer the real one than the gap without."], "caution": "Some of these results are doubtful; see the notes after them.", "values": {"electron_mass_mₑ": 2.0, "electron_masses_by_direction_mₑ": {"in the ab plane": 1.4, "along c": 24}, "electron_density_of_states_mass_mₑ": 5.9, "effective_density_of_conduction_states_at_300_K_per_cm3": 3.6e+20, "conduction_bottom_at": "L", "distance_to_the_next_conduction_band_eV": 0.2, "hole_mass_mₑ": 3.9, "hole_masses_by_direction_mₑ": {"in the ab plane": 5.3, "along c": 2.6}, "hole_density_of_states_mass_mₑ": 7.3, "effective_density_of_valence_states_at_300_K_per_cm3": 4.9e+20, "valence_top_at": "M", "distance_to_the_next_valence_band_eV": 0.0}, "structure": {"cell": {"a": 7.107, "c": 5.963}, "sites": [["Cs", "2d", "1/3", "2/3", 0.247], ["Li", "1a", 0, 0, 0], ["Ir", "1b", 0, 0, 0.5], ["Cl", "6i", 0.1565, 0.8435, 0.7301]], "relaxed_in": "r²SCAN+rVV10", "starting_structure": "a calculated one, made by putting other elements into a structure from the Materials Project or the Crystallography Open Database and relaxing it with the learned potential PET-OMat"}, "ground_state": {"method": "r²SCAN+rVV10", "program": "dft", "energy_above_hull_meV_per_atom": 0, "magnetic_order": "none"}, "notes_on_the_results": {"on_the_method": {"known_error": "We have no test on bands as narrow as its holes', whose masses depend strongly on the functional, and whose real carriers often hop as small polarons."}}, "run_times": {"this_property": ["r²SCAN+rVV10 single point with band energies (10 atoms, 48 k-points, bands at 31 k-points): 11 s on 4 vCPUs (Intel Xeon).", "r²SCAN+rVV10 single point with band energies, 4 runs (10 atoms, 48 k-points): from 8 s (bands at 203 k-points) to 12 s (bands at 320 k-points) on 16 vCPUs (AMD EPYC), summing to 42 s.", "BoltzTraP2, band interpolation and Boltzmann transport (10 atoms, 5 bands, 434 irreducible k-points): 6 s on 4 vCPUs (AMD EPYC).", "Together these used 12 vCPU-minutes."]}}